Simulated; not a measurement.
{"formula": "TiRuP", "space_group": "P-62m", "property": "orbital make-up of the electronic states", "method": {"name": "r²SCAN, with Löwdin's projections of the states", "program": "our DFT code", "known_error": "In our tests on 61 crystals, our DFT code and VASP agreed within 0.05 eV on a centre and 1 point on a share nine times in ten, but another choice of orbitals often changes a share by 10 to 60% of itself, and typically moves a centre by 0.1 eV, or by 0.3 for an early metal's d and 0.7 for a metal's p."}, "notes": ["Our DFT code projects the states on free atoms' orbitals, made orthogonal by Löwdin's method, and our own script averages over energy, so counts and shares are approximate.", "A shell's centre is the mean energy of the middle 80% of its filled states, over all its element's atoms, and its marks are the means around their 10% and 90% points. Its count includes its share of the bonds, so a formally empty shell has one too.", "Energies are from the Fermi level, and states are counted down to −12 eV, or −17 for Ti 3d and P 3p. A shell may have gaps between its marks, so its centre is a mean and needn't be a level. Weight in a distant band can pull a mark far out, and the centre too.", "Densities of states are of both spins, and are converged to about 5%, except beside narrow peaks and in dips. Those at the Fermi level are averaged over about 0.1 eV, so beside a steep edge they take in its tail.", "The rest of the states lies in shells that aren't named, such as most elements' outer s, or in no orbital, as between the atoms. Most metals' empty p shells aren't projected on, so their neighbours' counts and shares take in part of that weight.", "The remaining notes are on the crystal's structure and ground state.", "A real form can lie above another if it is made at high pressure or temperature. DFT can also misrank two forms, as r²SCAN puts rutile above anatase, and hcp Co above bcc."], "caution": "The crystal's structure or ground state is in some doubt; see the notes after the results.", "structure": {"cell": {"a": 6.224, "c": 3.663}, "sites": [["Ti", "3f", 0.4173, 0, 0], ["Ru", "3g", 0.7489, 0, 0.5], ["P", "1a", 0, 0, 0], ["P", "2d", "1/3", "2/3", 0.5]], "relaxed_in": "r²SCAN", "starting_structure": "a calculated one from the Materials Project"}, "values": {"filled_shells": {"Ti 3d": {"electrons_per_atom": 2.9, "centre_eV": -2.49, "lower_mark_eV": -6.4, "upper_mark_eV": -0.3}, "Ru 4d": {"electrons_per_atom": 7.3, "centre_eV": -3.16, "lower_mark_eV": -6.1, "upper_mark_eV": -1.0}, "P 3p": {"electrons_per_atom": 3.6, "centre_eV": -5.24, "lower_mark_eV": -7.0, "upper_mark_eV": -2.1}}, "states_at_the_fermi_level_per_eV_per_atom": 0.9, "mean_states_per_eV_per_atom_in_ranges_from_the_fermi_level": {"−1.5 to 0 eV": 0.56, "−0.3 to 0 eV": 0.64, "0 to 0.3 eV": 0.52, "0 to 1.5 eV": 0.82}, "shares_at_the_fermi_level_percent": {"Ti 3d": 56, "Ru 4d": 31, "P 3p": 7, "the rest": 6}, "states_at_the_fermi_level_per_eV_per_atom_of_its_element": {"Ti 3d": 1.51, "Ru 4d": 0.83, "P 3p": 0.19}}, "ground_state": {"method": "r²SCAN", "program": "our DFT code", "energy_above_hull_meV_per_atom": 12, "magnetic_order": "none"}, "notes_on_the_results": {"notes": ["Within 1.5 eV of the Fermi level the density of states, per eV and atom and averaged over about 0.1 eV, is highest (1.10) at +1.20 eV. Within 1.5 eV of the Fermi level it is lowest (0.31) at +0.25 eV.", "The remaining notes are on the crystal's structure and ground state.", "The crystal lies 12 meV per atom above another structure of this formula, one built by analogy with a form of TiFeP, in space group Pnma."]}, "run_times": {"this_property": ["Our DFT code, r²SCAN single point with density of states (9 atoms, 490 k-points, 2,592-point k-mesh for the density of states): 38 s on 4 vCPUs (AMD EPYC)."]}}